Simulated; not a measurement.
{"formula": "InSb2O4Cl", "space_group": "P4/mmm", "property": "band gap", "method": {"name": "HSE06, without phonons or spin–orbit coupling, but for the values that name the coupling", "program": "dft", "known_error": "In our tests on 31 oxides and halides of Zn, Cd, Ga, In, Ge, Sn or Sb, HSE06's gap was nearly always narrower than the measured one, by 0.55 eV on average."}, "notes": ["The change that spin–orbit coupling makes to the gap is from HSE06 made self-consistent with it."], "values": {"band_gap_eV": 1.98, "gap_type": "indirect", "valence_top_at": "R", "conduction_bottom_at": "Γ", "least_direct_gap_eV": 2.68, "least_direct_gap_at": "Γ", "band_gap_with_spin_orbit_eV": 1.95, "least_direct_gap_with_spin_orbit_eV": 2.64}, "structure": {"cell": {"a": 3.721, "c": 8.759}, "sites": [["In", "1a", 0, 0, 0], ["Sb", "2h", 0.5, 0.5, 0.2749], ["O", "4i", 0, 0.5, 0.1529], ["Cl", "1b", 0, 0, 0.5]], "relaxed_in": "r²SCAN", "starting_structure": "a calculated one, made by putting other elements into a structure from the Materials Project or the Crystallography Open Database and relaxing it with the learned potential PET-OMat"}, "ground_state": {"method": "r²SCAN", "program": "dft", "energy_above_hull_meV_per_atom": 16, "band_gap_eV": 1.46, "band_gap_with_spin_orbit_eV": 1.43, "magnetic_order": "none"}, "run_times": {"this_property": ["HSE06 single point with band energies (8 atoms, 147 k-points, bands at 3 k-points): 12 s on 16 vCPUs (Intel Xeon).", "HSE06 single point (8 atoms, 36 k-points): 5 s on 16 vCPUs (AMD EPYC).", "HSE06+SOC single point (8 atoms, 36 k-points): 21 s on 16 vCPUs (Intel Xeon).", "Together these used 10 vCPU-minutes."]}}